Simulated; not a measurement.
{"formula": "C14H15ClCuN2O7", "space_group": "P-1", "property": "Bader charges", "method": {"name": "r²SCAN+rVV10, with Bader's analysis of the density", "program": "our DFT code", "known_error": "In our tests on over 100 crystals, our DFT code's and VASP's mean charges of an element differed by 0.01 e in the median, and by about 0.3 e at most, in perchlorates, where our DFT code's match a calculation with all the electrons."}, "notes": ["Sites are numbered by element in the order of the structure's list, and are given only where an element's atoms differ by 0.05 e or more.", "A Bader charge is not an oxidation state: in a salt it's usually smaller, and in an alloy it also counts how the atoms share the space.", "Our own script averages the atoms' charges, and gives any maximum of the density on a bond between two like atoms of a non-metal or metalloid to those atoms.", "The remaining notes are on the crystal's structure and ground state.", "r²SCAN binds monovalent Cu in oxides too weakly against divalent Cu and the metal, by about 0.1 eV for each Cu atom in our test against measurement. So it makes Cu₂O unstable against CuO and Cu, though the real one is stable. r²SCAN binds monovalent Cu in halides too weakly against divalent Cu and the metal, by 0.3 to 0.5 eV for each Cu atom in our tests against measurement. So it makes the real CuCl, CuBr and CuI unstable, and halides with less Cu too stable.", "Without a U, the gap in r²SCAN+rVV10 of a compound with moments on an open d shell can be several times too narrow.", "r²SCAN+rVV10 can choose the wrong magnetic order, or give one to a crystal that really has none."], "caution": "The crystal's structure or ground state is in some doubt; see the notes after the results.", "structure": {"cell": {"a": 7.659, "b": 8.895, "c": 11.289, "alpha": 83.29, "beta": 79.71, "gamma": 81.35}, "sites": [["N", "2i", 0.0766, 0.3499, 0.3833], ["N", "2i", 0.095, 0.3594, 0.8681], ["H", "2i", 0.0255, 0.8297, 0.1432], ["H", "2i", 0.0869, 0.7627, 0.7952], ["H", "2i", 0.1448, 0.8288, 0.369], ["H", "2i", 0.1591, -0.0005, 0.996], ["H", "2i", 0.256, 0.6383, 0.9557], ["H", "2i", 0.3012, 0.5582, 0.4478], ["H", "2i", 0.3223, 0.3899, 0.6319], ["H", "2i", 0.3262, 0.6627, 0.5664], ["H", "2i", 0.3409, 0.3011, 0.3069], ["H", "2i", 0.3529, 0.5927, 0.8078], ["H", "2i", 0.4072, 0.09, 0.4635], ["H", "2i", 0.4144, 0.3856, 0.0289], ["H", "2i", 0.412, 0.9038, 0.7927], ["H", "2i", 0.4334, 0.1536, 0.6666], ["H", "2i", 0.4597, 0.7432, 0.2794], ["Cu", "2i", 0.0207, 0.5059, 0.2535], ["C", "2i", 0.0342, 0.8027, 0.4392], ["C", "2i", 0.0594, 0.685, 0.5298], ["C", "2i", 0.0749, 0.2114, 0.8969], ["C", "2i", 0.1358, 0.1168, 0.5614], ["C", "2i", 0.1751, 0.1187, 0.9739], ["C", "2i", 0.1769, 0.9974, 0.6624], ["C", "2i", 0.2153, 0.4205, 0.914], ["C", "2i", 0.2384, 0.5917, 0.5375], ["C", "2i", 0.2336, 0.5854, 0.8777], ["C", "2i", 0.2387, 0.2681, 0.3807], ["C", "2i", 0.2736, 0.1515, 0.4682], ["C", "2i", 0.2996, 0.1812, 0.0227], ["C", "2i", 0.3206, 0.3334, 0.9915], ["C", "2i", 0.404, 0.0857, 0.1106], ["O", "2i", 0.0555, 0.9257, 0.7189], ["O", "2i", 0.0761, 0.6568, 0.835], ["O", "2i", 0.2108, 0.4626, 0.621], ["O", "2i", 0.3379, 0.9815, 0.6815], ["O", "2i", 0.376, 0.9565, 0.1493], ["O", "2i", 0.4754, 0.2542, 0.6546], ["O", "2i", 0.4736, 0.8423, 0.8596], ["Cl", "2i", 0.2907, 0.5859, 0.202]], "relaxed_in": "r²SCAN+rVV10", "starting_structure": "a measured one from the Crystallography Open Database"}, "values": {"mean_charges_e": {"N": -1.32, "H": 0.28, "Cu": 1.13, "C": 0.47, "O": -1.24, "Cl": -0.65}, "charges_of_unlike_sites_e": {"H1": 0.12, "H2": 0.65, "H3": 0.12, "H4": 0.1, "H5": 0.08, "H6": 0.08, "H7": 0.66, "H8": 0.06, "H9": 0.12, "H10": 0.06, "H11": 0.11, "H12": 0.12, "H13": 0.66, "H14": 0.63, "H15": 0.62, "C1": 0.0, "C2": 0.53, "C3": 0.51, "C4": -0.02, "C5": 0.01, "C6": 1.75, "C7": 0.53, "C8": 0.52, "C9": 0.52, "C10": 0.52, "C11": 0.01, "C12": 0.01, "C13": 0.03, "C14": 1.71, "O1": -1.26, "O2": -1.2, "O3": -1.21, "O4": -1.28, "O5": -1.22, "O6": -1.24, "O7": -1.24}, "mean_basin_volumes_Å3": {"N": 11.9, "H": 4.6, "Cu": 10.8, "C": 8.8, "O": 16.4, "Cl": 29.8}}, "ground_state": {"method": "r²SCAN+rVV10", "program": "our DFT code", "energy_above_hull_meV_per_atom": 201, "magnetic_order": "ferromagnetic", "kind_of_order_is_decided_in_this_method": false}, "notes_on_the_results": {"notes": ["The remaining notes are on the crystal's structure and ground state.", "Its volume ends 5% smaller than in the measured structure from which it began. The calculation leaves out thermal and zero-point expansion.", "The magnetic order is undecided, since the lowest states are too close to rank with confidence."]}, "run_times": {"this_property": ["Our DFT code, r²SCAN+rVV10 single point with Bader charges (80 atoms, 60 k-points, spin-polarised): 3.4 min on 16 vCPUs (Intel Xeon)."]}}